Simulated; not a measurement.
{"formula": "Ag5V12O32", "space_group": "Cm", "property": "orbital make-up of the electronic states", "method": {"name": "r²SCAN+U (U = 1 eV on V), with Löwdin's projections of the states", "program": "our DFT code", "known_error": "In our tests on eleven compounds of Cr to Ni, VASP's U, which acts on other orbitals than our DFT code's, gave the d states 1 to 9 points more of the valence edge, in one made the lowest empty state another band's, and moved the d states' centre up by up to 0.4 eV and the anion's p down by up to 0.6 in the five where those were compared, while another choice of orbitals often changes a share by 10 to 60% of itself."}, "notes": ["Our DFT code projects the states on free atoms' orbitals, made orthogonal by Löwdin's method, and our own script averages over energy, so counts and shares are approximate.", "A shell's centre is the mean energy of the middle 80% of its filled states, over all its element's atoms, and its marks are the means around their 10% and 90% points. Its count includes its share of the bonds, so a formally empty shell has one too.", "What a shell has below the lowest energy that is counted, as in the 2s bands of N, O and F, is left out, so its count can be short.", "Energies are from the Fermi level, and states are counted down to −12 eV. A shell may have gaps between its marks, so its centre is a mean and needn't be a level. Weight in a distant band can pull a mark far out, and the centre too.", "The U lowers the filled states of the shell that it acts on and raises the empty ones, so these figures depend on its size.", "Densities of states are of both spins, and are converged to about 5%, except beside narrow peaks and in dips. Those at the Fermi level are averaged over about 0.1 eV, so beside a steep edge they take in its tail.", "The rest of the states lies in shells that aren't named, such as most elements' outer s, or in no orbital, as between the atoms. Most metals' empty p shells aren't projected on, so their neighbours' counts and shares take in part of that weight.", "The remaining notes are on the crystal's structure and ground state.", "r²SCAN+U can choose the wrong magnetic order, or give one to a crystal that really has none."], "caution": "The crystal's structure or ground state is in some doubt; see the notes after the results.", "structure": {"cell": {"a": 14.934, "b": 7.168, "c": 12.103, "beta": 107.42}, "sites": [["Ag", "2a", 0, 0, 0], ["Ag", "2a", 0.1428, 0, 0.3435], ["Ag", "2a", 0.5025, 0, 0.0018], ["Ag", "4b", 0.3197, 0.2518, 0.6421], ["V", "2a", 0.249, 0, 0.8602], ["V", "2a", 0.2798, 0, 0.1269], ["V", "2a", 0.3622, 0, 0.4049], ["V", "2a", 0.7496, 0, 0.8622], ["V", "2a", 0.7786, 0, 0.131], ["V", "2a", 0.8573, 0, 0.4027], ["V", "4b", 0.0407, 0.2494, 0.5146], ["V", "4b", 0.0715, 0.2502, 0.7821], ["V", "4b", 0.4602, 0.2493, 0.2378], ["O", "2a", 0.0028, 0, 0.4942], ["O", "2a", 0.1103, 0, 0.7825], ["O", "2a", 0.1715, 0, 0.0525], ["O", "2a", 0.2648, 0, 0.2789], ["O", "2a", 0.3079, 0, 0.7665], ["O", "2a", 0.3153, 0, 0.5108], ["O", "2a", 0.331, 0, 0.9946], ["O", "2a", 0.4296, 0, 0.2489], ["O", "2a", 0.5026, 0, 0.4925], ["O", "2a", 0.6105, 0, 0.7834], ["O", "2a", 0.6717, 0, 0.0511], ["O", "2a", 0.7623, 0, 0.279], ["O", "2a", 0.8086, 0, 0.7685], ["O", "2a", 0.8134, 0, 0.5105], ["O", "2a", 0.8312, 0, 0.9957], ["O", "2a", 0.9294, 0, 0.2479], ["O", "4b", 0.0057, 0.2501, 0.1316], ["O", "4b", 0.0125, 0.2498, 0.8756], ["O", "4b", 0.0579, 0.248, 0.3635], ["O", "4b", 0.1488, 0.2479, 0.5904], ["O", "4b", 0.2101, 0.2496, 0.86], ["O", "4b", 0.3183, 0.2501, 0.1493], ["O", "4b", 0.3917, 0.2503, 0.3951], ["O", "4b", 0.4896, 0.249, 0.6478]], "relaxed_in": "r²SCAN+U (U = 1 eV on V)", "starting_structure": "a calculated one from the Materials Project"}, "values": {"filled_shells": {"Ag 4d": {"electrons_per_atom": 9.8, "centre_eV": -2.2, "lower_mark_eV": -4.5, "upper_mark_eV": -1.2}, "V 3d": {"electrons_per_atom": 2.9, "centre_eV": -5.04, "lower_mark_eV": -6.6, "upper_mark_eV": -2.2}, "O 2p": {"electrons_per_atom": 4.8, "centre_eV": -4.38, "lower_mark_eV": -6.4, "upper_mark_eV": -2.3}}, "states_at_the_fermi_level_per_eV_per_atom": 0.058, "mean_states_per_eV_per_atom_in_ranges_from_the_fermi_level": {"−1.5 to 0 eV": 0.27, "−0.3 to 0 eV": 0.068, "0 to 0.3 eV": 0.049, "0 to 1.5 eV": 0.24}, "shares_at_the_fermi_level_percent": {"V 3d": 87, "O 2p": 12, "Ag 4d": 1, "the rest": 1}, "states_at_the_fermi_level_per_eV_per_atom_of_its_element": {"Ag 4d": 0.004, "V 3d": 0.21, "O 2p": 0.01}}, "ground_state": {"method": "r²SCAN+U", "program": "our DFT code", "energy_above_hull_meV_per_atom": 1, "magnetic_order": "ferromagnetic", "kind_of_order_is_decided_in_this_method": false}, "notes_on_the_results": {"notes": ["Within 1.5 eV of the Fermi level the density of states, per eV and atom and averaged over about 0.1 eV, is highest (1.47) at −1.20 eV. It stays above half of that from −1.33 to −1.07 eV. Unaveraged, it is under 0.002, as in a gap or a very light band, from about −1.02 to −0.27 eV.", "The remaining notes are on the crystal's structure and ground state.", "The magnetic order is undecided, since the lowest states are too close to rank with confidence.", "The electrons with a U may settle in several states, and this is the lowest that a search found in this cell.", "The ground state's Fermi level lies about 0.3 eV above a gap of about 0.8 eV, with 1 electron between them for every 49 atoms.", "The crystal comes out as a metal with its U, which suits insulators: a U favours moments, and an order of charges or orbitals that would open a gap can be missed."]}, "run_times": {"this_property": ["Our DFT code, r²SCAN+U single point with density of states (49 atoms, 108 k-points, 600-point k-mesh for the density of states, spin-polarised): 22 min on 16 vCPUs (AMD EPYC)."]}}